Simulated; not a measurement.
{"formula": "Ge4Se9", "space_group": "Pca2_1", "property": "point defect", "of": {"defect": "Cl on Se's site", "site": ["Se", "4a", 0.1466, 0.341, 0.4809]}, "method": {"name": "r²SCAN+rVV10 supercell at one k-point, searched from several starting structures in PBEsol, corrected for its size, and set against HSE06's band edges, with the energies of the states that are stable or nearly so from a larger supercell of 208 atoms", "program": "VASP 6.6.1, with our DFT code for the band edges and the permittivity, and pydefect 0.10.1 for the correction", "known_error": "Twenty donors' levels were 0.15 eV from measured ones on average, but the seven deeper than 0.1 eV were 0.4 off and the worst 1.4; formation energies were 0.5 eV off for Schottky and Frenkel pairs, nearly all in halides, and a like calculation of neutral oxygen vacancies was 0.8 eV off; those tests had no larger supercell."}, "notes": ["Cl₂ is taken as no richer than at 1000 K and 1 bar, and all else is at 0 K.", "The remaining notes are on the crystal's structure and ground state.", "The gap in r²SCAN+rVV10 is typically 20 to 30% too narrow, by our tests."], "caution": "Some of these results are doubtful; see the notes after them.", "structure": {"cell": {"a": 17.842, "b": 7.03, "c": 12.094}, "sites": [["Ge", "4a", 0.0418, 0.1752, 0], ["Ge", "4a", 0.145, 0.6793, 0.498], ["Ge", "4a", 0.1691, 0.8101, 0.9217], ["Ge", "4a", 0.2261, 0.308, 0.934], ["Se", "4a", 0.0082, 0.329, 0.8312], ["Se", "4a", 0.0436, 0.8386, 0.9793], ["Se", "4a", 0.0525, 0.7569, 0.6317], ["Se", "4a", 0.1093, 0.8286, 0.3295], ["Se", "4a", 0.149, 0.2954, 0.0922], ["Se", "4a", 0.1466, 0.341, 0.4809], ["Se", "4a", 0.1774, 0.5366, 0.8083], ["Se", "4a", 0.2157, 0.0538, 0.8058], ["Se", "4a", 0.2432, 0.7878, 0.0811]], "relaxed_in": "r²SCAN+rVV10", "starting_structure": "a measured one from the Crystallography Open Database"}, "values": {"host_band_gap_eV": 2.27, "stable_charges": [1, 0, -1], "transition_levels": [{"charges": "+1/0", "above_valence_band_eV": 1.16, "below_conduction_band_eV": 1.12}, {"charges": "0/-1", "above_valence_band_eV": 1.17, "below_conduction_band_eV": 1.11}], "formation_energy_with_fermi_level_at_valence_band_top_eV": {"+1": 0.15, "0": 1.31, "-1": 2.47}, "formation_energy_with_fermi_level_in_mid_gap_eV": 1.28, "growth_for_these_energies": {"favours_the_defect": "most", "chemical_potentials_from_elements_at_0_K_eV": {"Cl": -1.22, "Se": 0.0}, "in_equilibrium_with": ["the phases into which the crystal would decompose, in its place", "solid GeSe₂ from the Materials Project", "solid GeCl₄ from the Materials Project"]}, "unpaired_electrons": {"+1": 0, "0": 1, "-1": 0}, "capture_of_a_carrier": {"charge_before": 0, "captures": "hole", "zero_phonon_line_eV": 1.16, "relaxation_energy_eV": 0.76, "mean_phonon_energy_meV": 14, "huang_rhys_factor": 53.0, "classical_barrier_to_nonradiative_capture_eV": 0.05, "emission_peak_if_radiative_eV": null, "emission_width_at_300_K_eV": null}}, "ground_state": {"method": "r²SCAN+rVV10", "program": "our DFT code", "energy_above_hull_meV_per_atom": 6, "magnetic_order": "none"}, "notes_on_the_results": {"notes": ["Charges from +1 to −1 were calculated, in a supercell of 104 atoms whose images lie 14.0 Å apart. There, at one mean-value k-point, away from Γ, VASP relaxed 30 defect structures with PBEsol, and then, with r²SCAN+rVV10, the best at each charge that the defect held. A relaxation stops, often at its first step in the second functional, once it is predicted to gain under 4 meV more in the first or 8 meV in the second, and that gain is counted. One that runs out of steps may have up to 50 meV left. The size correction (after Kumagai and Oba) uses a static permittivity taken as 5.4 to 10.0 by axis. In our DFT code's perturbation theory with r²SCAN a polar vibration is too near zero in frequency to fix the permittivity, and that vibration is taken as real and very soft. Each of three sites of Se had its own search through the charges. The numbers here are for the site Se6, on which the defect costs least in r²SCAN+rVV10, to within 0.05 eV, at a charge of −1. Of the nine sites that Se has, only three were calculated.", "Aligned by the mean electrostatic potential, HSE06's valence-band top lies 0.30 eV below r²SCAN+rVV10's, and its conduction-band bottom 0.29 eV above r²SCAN+rVV10's, whose gap is 1.69 eV with the supercell's settings. Unless it is said below, a deep level stays put while those edges move, so its depth changes by that edge's shift.", "With r²SCAN+rVV10, VASP also relaxed the states that are stable or nearly so in a larger supercell, of 208 atoms whose images lie 18.5 Å apart, and corrected them likewise. That changed their energies by −0.02 eV at +1, −0.02 eV at 0 and −0.03 eV at −1. The results include those changes, while the structures, the relaxation that follows a capture and any other state's energy are the first cell's. Counting from the valence-band top, the first cell alone gave (+1/0) at 1.16 eV; (0/−1) at 1.17 eV.", "At a charge of +1, it has 2 Ge at 2.32 to 2.54 Å, where Se had 2 Ge at 2.35 to 2.39 Å, and lies 0.4 Å off the site. At a charge of 0, with one unpaired electron and 52% of the atoms' spin on one Ge and one Se, it has 1 Ge at 2.23 Å, where Se had 2 Ge at 2.35 to 2.39 Å (of which 1 Ge is now 2.88 Å away), and lies 0.5 Å off the site. At a charge of −1, it has 1 Ge at 2.20 Å, where Se had 2 Ge at 2.35 to 2.39 Å (of which 1 Ge is now 3.29 Å away), and lies 1.4 Å off the site, and one Se atom has moved 0.9 Å away from the defect's site.", "These energies put the crystal 6 meV per atom above its competing phases of other formulas, which is within the functional's error, so it is taken as level with them, which narrows the chemical potentials' range or fixes them.", "At a charge of 0 the defect can capture a hole from the valence-band top, which frees 1.16 eV. The atoms then move, by 8.7 amu^½ Å in mass-weighted distance, and give 0.76 eV to phonons, so the emission peaks at 0.40 eV. Of that relaxation, 0.03 eV is the correction for the cell's size, mostly for the ions' polarisation beyond it. The motion and its forces are only those within the cell. By the forces that set off that motion, the phonons' mean energy is 14 meV, and so the Huang–Rhys factor is 53. That makes the band 0.25 eV wide at half its height in the cold, and 0.47 eV at 300 K. The two states' parabolas cross 0.05 eV up, which is the classical barrier to capture without light. Any error in HSE06's gap passes into these energies. Stiff modes rule the phonons' mean energy, so the Huang–Rhys factor is a lower bound. By these energies so much of what the capture frees goes to phonons that it would hardly give light, so its peak and width are only for information. The hole is taken from its band's edge, though by this method it first traps itself in this crystal, by 0.16 eV, which would lower the zero-phonon line by as much. In our tests in GaN, this method's emission peaks were 0.15 to 0.9 eV too low.", "The levels on the other sites are only for information, and are from r²SCAN+rVV10's energies in the first supercell, counted from HSE06's valence-band top. On Se7 it costs 0.23 eV less in mid-gap, and has (+1/−1) at 1.37 eV. On Se5 it costs 0.09 eV more in mid-gap, and has (+1/0) at 1.14 eV; (0/−1) at 1.24 eV.", "The charge 0 is stable by only 0.01 eV, which is within this method's error, so it may not be stable at all. Only the nearest neighbours are listed, so longer bonds may be left out. An element's sites are numbered in the order in which the structure lists them."]}, "run_times": {"this_property": ["Our DFT code, r²SCAN single point (52 atoms, 8 k-points): 72 s on 4 vCPUs (AMD EPYC).", "Our DFT code, r²SCAN single point (52 atoms, 36 k-points): 72 s on 16 vCPUs (AMD EPYC).", "Our DFT code, r²SCAN single point with band energies, 3 runs (52 atoms): from 37 s (8 k-points, bands at 4 k-points) to 88 s (8 k-points, bands at 27 k-points) on 16 vCPUs (AMD EPYC), summing to 2.9 min.", "Our DFT code, HSE06 single point (52 atoms, 4 k-points): 8.1 min on 32 vCPUs (AMD EPYC).", "Our DFT code, r²SCAN DFPT Γ-point phonons, permittivity and Born charges with their ground state (52 atoms, 12 k-points, further k-points of its own for the field's response): 16 min on 16 vCPUs (AMD EPYC).", "pydefect, finite-size charge corrections, 31 runs: 2 to 3 s each on 4 vCPUs, summing to 82 s.", "Its runs, timed or not, include those on the perfect crystal, and any on an element, but not those behind its hull of competing phases."]}}